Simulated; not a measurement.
{"formula": "Ba4InNbO8", "space_group": "Cmmm", "property": "surface energy and band edges", "of": {"face": "(1 0 0)", "termination": "2 O, with Ba4InNbO4 at 1.41 Å beneath it as cut"}, "method": {"name": "r²SCAN on a slab, with HSE06 for the band edges that are marked so", "program": "dft", "known_error": "In our tests on ten faces, ionisation energies were on average 0.4 eV off in HSE06 and 0.8 in r²SCAN, and up to 1.1 and 1.7 too low (MgO), and seven faces' affinities 0.3 and 0.4 eV off on average, and up to 0.9 and 1.2; the surface energy is untested."}, "notes": ["The band edges are the crystal's own, and leave out the face's states in the gap.", "The cut parts a slightly buckled plane of atoms, and a face that ends in the whole plane can have very different values.", "The cut breaks 20.3 Ba–O (2.84 to 2.95 Å) and 5.1 In–O (2.19 Å) bonds per nm², for the two new faces together.", "The slab is bare and stoichiometric. A learned potential (PET-OMat) chose its cut and starting positions, from which r²SCAN relaxed it, with its middle held. A reconstruction may have been missed.", "The remaining notes are on the crystal's structure and ground state.", "In a wide-gap oxide of Ti, V, Nb, Ta, Mo or W, the gap in r²SCAN is typically 0 to 15% below the measured edge of absorption, by our tests."], "values": {"surface_energy_J_per_m2": 0.98, "ionisation_energy_eV": 5.32, "electron_affinity_eV": 1.7, "ionisation_energy_hse06_eV": 5.97, "electron_affinity_hse06_eV": 1.37, "gap_at_face_eV": 1.92, "filled_surface_states_above_valence_top_eV": 0.51, "empty_surface_states_below_conduction_bottom_eV": 1.2, "tensile_surface_stress_averaged_over_directions_N_per_m": 0.4, "outer_atoms_move_out_from_slab_middle_A": {"O": -0.15}}, "structure": {"cell": {"a": 5.885, "b": 13.357, "c": 5.899}, "sites": [["Ba", "4i", 0, 0.3535, 0], ["Ba", "4j", 0, 0.1455, 0.5], ["In", "2a", 0, 0, 0], ["Nb", "2c", 0.5, 0, 0.5], ["O", "4i", 0, 0.161, 0], ["O", "4j", 0, 0.3482, 0.5], ["O", "8o", 0.261, 0, 0.2637]], "relaxed_in": "r²SCAN", "starting_structure": "a guess, made by putting other elements into another crystal's structure, and relaxing or resizing it with learned potentials", "slab": {"atoms": 84, "thickness_A": 17.7, "surface_cell": {"a": 5.9, "b": 13.36, "gamma": 90.0}}}, "ground_state": {"method": "r²SCAN", "program": "dft", "energy_above_hull_meV_per_atom": 0, "magnetic_order": "none"}, "run_times": {"this_property": ["The learned potential PET-OMat, first guess at the structure, which DFT may not use (14 atoms): 10 s on 4 vCPUs (AMD EPYC).", "The learned potential PET-OMat, screening and relaxations of candidate slabs, 3 runs (at most 128 atoms): from 95 s (1 face) to 7.8 min (14 faces) on 16 vCPUs, summing to 11 min.", "r²SCAN relaxation in a fixed cell, 6 runs (cell with vacuum): from 11 s (28 atoms, 9 k-points, 5 steps) to 66 s (84 atoms, 6 k-points, 10 steps) on 16 vCPUs (AMD EPYC), summing to 3.3 min.", "r²SCAN single point, 6 runs: from 12 s (14 atoms, 4×4×4 k-mesh) to 40 s (56 atoms, 3 k-points, cell with vacuum) on 4 vCPUs (AMD EPYC), summing to 2.4 min.", "r²SCAN single point, 6 runs (cell with vacuum): from 10 s (42 atoms, 4 k-points) to 48 s (84 atoms, 8 k-points) on 16 vCPUs (AMD EPYC), summing to 2.5 min.", "r²SCAN single point with band energies, 3 runs (cell with vacuum): from 33 s (42 atoms, 16 k-points, bands at 28 k-points) to 88 s (70 atoms, 9 k-points, bands at 20 k-points) on 16 vCPUs (AMD EPYC), summing to 3.5 min.", "r²SCAN single point with band energies (14 atoms, 36 k-points, bands at 1 k-point): 6 s on 4 vCPUs (AMD EPYC).", "HSE06 single point with band energies (14 atoms, 36 k-points, bands at 4 k-points): 14 s on 16 vCPUs (AMD EPYC).", "HSE06 single point, 3 runs (cell with vacuum): from 27 s (28 atoms, 9 k-points) to 51 s (56 atoms, 3 k-points) on 16 vCPUs (AMD EPYC), summing to 2.1 min.", "Together these used 6.3 vCPU-hours.", "These runs were for 3 cuts of its faces together."]}}